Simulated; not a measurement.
{"title": "Selective deposition: MoO₂Br₂ [dibromodioxomolybdenum] on a layer of the inhibitor SiMe₃(NMe₂) [(dimethylamino)trimethylsilane] on bare Mo(110)", "layer": {"each_molecule_binds_by": "SiMe₃(NMe₂) → SiC₅H₁₄N* + ½ H₂", "molecules_in_the_full_cell": 3, "molecules_per_nm2": 2.0, "note": "The layer is taken as given here, whether or not it would form and last at a process's temperature."}, "notation": "A star marks what is bound to the surface, and an inhibitor's group is written as its formula in square brackets.", "series": [{"series": "Selective deposition: MoO₂Br₂ [dibromodioxomolybdenum] on a layer of SiMe₃(NMe₂) [(dimethylamino)trimethylsilane] on each surface", "what_changes": "the surface"}, {"series": "Selective deposition: each precursor on a layer of SiMe₃(NMe₂) [(dimethylamino)trimethylsilane] on bare Mo(110)", "what_changes": "the precursor"}, {"series": "Selective deposition: MoO₂Br₂ [dibromodioxomolybdenum] on a layer of each inhibitor on bare Mo(110)", "what_changes": "the inhibitor"}], "method": {"slab": "The slab was cut from the bulk crystal, with 4 atomic layers. The lowest 2 are held at the bulk's places. Its pattern was then repeated in a wider cell. Learned potentials proposed the layer's packing. For this record DFT relaxed all but the 44 held atoms of the slab's 151 (Mo₈₈Si₃C₁₅H₄₂N₃), in a periodic cell of 12.96 by 13.34 Å at 117° (1.54 nm²) that is 25 Å high. Those atoms and that height are the full layer's.", "dft": "Plane-wave PAW DFT, with a cutoff of 540 eV (around which the plane waves fade out), a 2×2 mesh of k-points shifted from Γ by 0.5 and 0.5 of a step, Gaussian smearing of 0.2 eV and a dipole correction. Each gas is one molecule in a box, at the same cutoff. Structures were converged on r²SCAN+rVV10's own forces, to 0.05 eV/Å, or at worst 0.1, unless a doubt says otherwise, by our optimiser, in which a learned potential only chooses the next point. Each energy is then a single point with a search for lower electronic states, magnetic ones included. The values in optB88-vdW and rev-vdW-DF2 are such single points on r²SCAN+rVV10's structures, and not those methods' own minima or saddles.", "search": "The structures were proposed by the potential PET-MAD (PET-MAD-S 1.6, learned from r²SCAN without spin), with D3(BJ) added. For binding, the whole precursor was dropped on the layer from up to 32 starts, and the lowest were briefly annealed with the layer. A reaction's own start counts as bound too, unless the potential's way in to it has a hump that would hinder it. A lower start behind such a hump is noted, or listed as a reaction if it binds by over 1.8 eV. Each search's energies count from the lowest, in DFT, of a few forms of the layer alone, among them any lower one that it had itself made. These reactions were searched, unless a note says otherwise: the sort that is fastest on the clean face and up to two others, at the roomiest places that the layer leaves, and the likeliest of a few sorts of attack on the inhibitor. For each, the precursor was lowered into the layer from up to 32 starts, held with its bonds half made, and annealed. The lowest structures were climbed to saddles, or scanned along those bonds. Where the top was low, the precursor was also drawn back out by stages, to look for a higher point on its way in. DFT then converged the best path's top and its products, but didn't follow the path between them. A saddle has a negative curvature in DFT along the reacting bonds, and may have soft unstable motions besides. Where none was reached, the top is a structure that springs held, without the springs' energy, which can lie above or below the true saddle. Where the way in has a top too, the values are for the one whose free energy at 500 K is estimated to be higher, and each rate takes whichever is higher by its own method and temperature. A second learned potential also annealed some of the best structures, and its structure is used where DFT found that clearly lower. A lower pose or path, or another reaction altogether, may exist.", "states": "All of these are r²SCAN+rVV10's, unless a key names another method. An atom's number is its place in the cell, and a bonded neighbour is any atom within about 1.3 times the sum of the covalent radii, which at a saddle can be a mere contact. Energies count from the surface before the step, with any arriving gas far away. Atoms' moments are Hirshfeld's. The dipole is the whole cell's, and is positive where its positive end is on top. The room above a site is the mean distance to the inhibitors' nearest heavy atom from points 1.5, 3 and 4.5 Å above it, each counted up to 6 Å. Positions are those of the precursor and the atoms that hold it, with the vacuum along +z.", "rates": "Rates are by transition-state theory, from each named method's energies on r²SCAN+rVV10's structures, with a value for each temperature. The spread is the range of the methods' logarithms. rev-vdW-DF2 and optB88-vdW are close kin, so their agreement shows little. Gases are ideal, with their translation, rigid rotation, symmetry number and spin. Vibrations from the clean face are r²SCAN+rVV10's harmonic ones for the same sort of state without the inhibitor, so they leave out any entropy that crowding takes. Estimated vibrations come from a rule of ours, which turns a gas's rigid motions into soft vibrations and is fitted to calculated ones, so their prefactors are only typical ones. On 919 calculated states, most of them outside that fit, it misses the free energy's thermal part by 12% on average (about 13-fold in a rate at 280 °C), and by far more with bulky ligands, so it's shifted to match a like calculated state where there is one. Every site is taken to cover 0.2 nm², to match the calculated one, to ignore its neighbours and to trap each molecule that strikes it while it's empty. Desorption follows from that by detailed balance. “At once” marks a constant over kT/h, about 10¹³ s⁻¹, where this theory fails and no spread is given. A reaction's rate is how fast an unreacted site is converted for good, if that were its only reaction. A product can fall back until its by-product leaves, or until a further step uses it up, which is assumed to take a second. Only the time that a site spends unreacted is counted, so a rate can exceed that step's. A reaction with no barrier, whose product lies below the bound molecule, is taken straight from the gas, with no wait as that molecule, so its rate is an upper limit. The rate includes the wait for a molecule, so it can't exceed the collisions, and methods that all reach that limit may still differ on the barrier. Tunnelling, other conformers and a weakly bound molecule's free gliding are left out, so the spread isn't the whole error. These are single steps on an ideal face, and not rates of growth."}, "known_errors": ["This method's transition states missed our check against measurements: r²SCAN+rVV10 put 18 of 19, mostly of small molecules on silicon and metals, lower against the gas than experiments do, and was off by 0.38 eV on average (76% of their mean size, or 3.7 decades in a rate at 250 °C), and rev-vdW-DF2 by 0.30 eV (59%). A second check judged r²SCAN+rVV10's mean errors by pass marks that we fixed beforehand. Its measurements are mostly of small molecules, and its desorptions mostly of weakly bound ones, near 200 K. The 55 free-energy barriers to desorption from metals were 22% off, mostly too high, which passes, but is no better than guessing one value for all (rev-vdW-DF2 was 30% off, mostly too low, and misses). Without Au and Ag r²SCAN+rVV10's error is 32%, which would miss. The 31 on bare oxides and graphite were 18% off, which passes (rev-vdW-DF2 was 29% off, and misses). The 20 prefactors of desorption were 1.5 decades off, mostly too high, which only just passes, but is no better than guessing one value for all. The 16 free-energy barriers to a first reaction on metals were 26% off, mostly too low, which misses (rev-vdW-DF2 was 26% off, mostly too low, and misses). The 14 free-energy barriers to a layer's decomposition on metals were 51% off, mostly too high, which misses, and is no better than guessing one value for all (rev-vdW-DF2 was 50% off, and misses). The worst was four times too high, in a perfect layer that left its fragments no free site, and 3 more layers gave no value. The 10 chances that a precursor reacts at a collision were 4.2 decades off, too high in 8, which misses, and is no better than guessing one value for all (rev-vdW-DF2 was 4.0 decades off, too high in 8, and misses). About half of those references are our estimates from the dose that saturates a face, whereas the calculation is for its best site. The 12 chances that H₂ or CH₄ reacts at a collision with a metal were 1.6 decades off, too high in 12, which passes (rev-vdW-DF2 was 1.0 decades off, too high in 10, and passes). The 43 full layers' densities were 27% off, which misses. On metals the outcome was right for 42 of 43 molecules that react on heating, and 18 of 27 that leave whole, which misses. Another 5 of its slowest cases hadn't ended. No rate was checked for a precursor of Mo, Ru or Hf, on a native oxide, or for any precursor on a layer.", "The layer is one packing in a small periodic cell, on an ideal slab, and a missing molecule repeats in every cell. A real layer has a range of gaps, and boundaries and dirt, and can spread aside to make room. A co-reactant can also change it, as by hydrolysing a silane's remaining ligands. So these numbers don't say whether a real film grows. No barrier in a layer has been checked against a measurement.", "Forty cases on layers were searched again, from another seed and with twice the effort. In r²SCAN+rVV10, 76 bound states moved by 0.06 eV on average (5% of the binding), and three were lower by 0.2 to 0.9 eV. 126 reactions' tops moved by 0.15 eV (13% of their mean distance from the gas's level): 12 were lower by 0.2 to 1.3 eV, and 14 higher by 0.2 to 1.0. So the fastest rate at 250 °C moved over a hundredfold on 17 of 75 faces. Both searches share their potentials and their rules for sites, and can miss the same path.", "Outside the rates, energies are electronic ones, extrapolated to no smearing, with no zero-point, thermal or entropy terms and no spin–orbit coupling. They hold for this slab and coverage, and the slab's size wasn't varied for this case.", "These are calculated steps on ideal slabs, and no forecast of whether or where a film grows, even where the methods agree. A rule that we built on such steps called 22 of 50 published cases of selective deposition rightly (44%), where always saying “no selectivity” gets 25."], "on_the_full_layer": {"the_layer_alone": {"room_above_the_roomiest_site_Å": 2.6, "work_function_eV": 2.84, "dipole_e_Å": 1.72}, "binding": {"doubts": ["Some of these results are doubtful; see the notes after them."], "value": {"quantity": "adsorption energy of the whole precursor, which is negative where it binds", "eV": {"r²SCAN+rVV10": -4.95, "optB88-vdW": -4.51, "rev-vdW-DF2": -4.4}, "agreement": "The slab's 3 methods with dispersion agree on the sign, and span 0.55 eV, or 11% of r²SCAN+rVV10's value."}, "held_by": "bonding of its Mo to the face's Mo, bonding of its O to the face's Mo and bonding of its Br to the face's Mo", "shortest_distances_Å": {"its O to the face's Mo": 2.02, "its Mo to the face's Mo": 2.36}, "height_of_its_Mo_above_the_undisturbed_layer's_highest_heavy_atom_Å": -2.8, "bader_charge_of_the_bound_molecule_e": -2.35, "notes_on_the_results": {"doubts": ["The search moved inhibitors by up to 2.6 Å across the face, and the energies include that. No barrier to those moves was calculated, so the layer may block more than this shows."]}}, "reactions": [{"sort": "scission of its Mo–Br bond", "equation": "MoO₂Br₂ → MoO₂Br* + Br*", "outcome": "DFT converged a saddle, which in the learned potential leads from the whole precursor to the products.", "doubts": ["Some of these results are doubtful; see the notes after them."], "values": [{"quantity": "energy of the saddle, from the layer and the gas apart", "eV": {"r²SCAN+rVV10": -4.37, "optB88-vdW": -3.83, "rev-vdW-DF2": -3.74}, "agreement": "The slab's 3 methods with dispersion agree on the sign, and span 0.63 eV, or 14% of r²SCAN+rVV10's value."}, {"quantity": "barrier, from the bound precursor to the saddle", "eV": {"r²SCAN+rVV10": 0.59, "optB88-vdW": 0.68, "rev-vdW-DF2": 0.66}, "agreement": "The slab's 3 methods with dispersion span 0.09 eV, or 15% of r²SCAN+rVV10's value."}, {"quantity": "reaction energy with all the products on the surface, from the layer and the gas apart", "eV": {"r²SCAN+rVV10": -5.08, "optB88-vdW": -4.49, "rev-vdW-DF2": -4.47}, "agreement": "The slab's 3 methods with dispersion agree on the sign, and span 0.61 eV, or 12% of r²SCAN+rVV10's value."}], "notes": ["In optB88-vdW the atoms' moments differ much from r²SCAN+rVV10's in the reaction's top.", "In rev-vdW-DF2 the atoms' moments differ much from r²SCAN+rVV10's in the reaction's top."], "states": [{"state": "the reaction's top", "energy_eV": -4.37, "lengths_Å": {"Mo152–Br155": 2.7, "Mo152–Mo78": 3.45, "Br155–Mo77": 3.3}, "height_of_its_Mo_above_the_undisturbed_layer's_highest_heavy_atom_Å": -2.8, "bonded_neighbours_Å": {"Mo77": "O154 2.10, 11 Mo at 2.64 to 3.18", "Mo78": "O154 2.13, 11 Mo at 2.65 to 3.45", "Mo152": "O154 1.95, O153 2.21, Mo82 2.37, Mo77 2.85, Mo81 3.11, Mo78 3.45, Br156 2.52, Br155 2.70", "Br155": "Mo152 2.70, Mo76 2.74, Mo81 2.84"}, "bader_charges_e": {"Mo77": 0.32, "Mo78": 0.32, "Mo152": 1.17, "Br155": -0.58}, "moments_muB": {"cell": 0.99, "Mo77": -0.04, "Mo78": 0.0, "Mo152": 0.88, "Br155": 0.03}, "work_function_eV": 3.43, "dipole_e_Å": 1.2}, {"state": "the products on the surface", "energy_eV": -5.08, "lengths_Å": {"Mo152–Br155": 3.47, "Mo152–Mo78": 2.45, "Br155–Mo77": 2.8}, "height_of_its_Mo_above_the_undisturbed_layer's_highest_heavy_atom_Å": -3.1, "bonded_neighbours_Å": {"Mo77": "O154 2.12, 11 Mo at 2.70 to 3.22, Br155 2.80", "Mo78": "O154 2.09, 11 Mo at 2.45 to 3.23", "Mo152": "O154 2.16, O153 2.18, Mo82 2.42, Mo78 2.45, Mo77 2.77, Mo83 2.81, Br156 2.55", "Br155": "Mo76 2.63, Mo77 2.80, Mo81 2.81"}, "bader_charges_e": {"Mo77": 0.42, "Mo78": 0.31, "Mo152": 0.8, "Br155": -0.57}, "work_function_eV": 3.55, "dipole_e_Å": 1.1}], "positions_Å": {"the reaction's top": "Mo76 -0.76 12.92 12.63; Mo77 -1.04 10.21 12.65; Mo78 -1.51 7.61 12.64; Mo81 -3.42 12.32 12.69; Mo82 -3.90 9.76 12.44; Mo83 -4.22 6.98 12.71; Mo87 -6.47 9.10 12.67; Mo152 -3.06 9.94 14.65; O153 -4.71 8.64 13.97; O154 -1.42 8.94 14.29; Br155 -1.86 12.31 15.06; Br156 -4.49 10.30 16.70"}, "notes_on_the_results": {"doubts": ["The search moved inhibitors by up to 2.4 Å across the face, and the energies include that. No barrier to those moves was calculated, so the layer may block more than this shows.", "Bonds that the equation doesn't show have changed in the reaction's top (Mo152–O153 parted), and its energy includes that.", "Bonds that the equation doesn't show have changed in the products on the surface (Mo152–O153 and Mo152–O154 parted), and its energy includes that."]}}], "not_searched": ["No further reaction was searched, since in the learned potential the precursor reacts freely with the face itself."], "note_on_the_rates": "The bound precursor hardly leaves at these temperatures, so its metal is taken up however slowly it then reacts.", "rates": {"celsius": [250, 400, 550], "gas_pressure_Pa": 10, "log10_collisions_with_a_site_per_second": [4.1, 4.1, 4.0], "the_whole_molecule": {"vibrations": "estimated", "entropy_of_adsorption_J_per_mol_K_at_400_C_and_1_bar": -198, "desorption": {"log10_prefactor_per_second_at_400_C": 18.2, "arrhenius_activation_energy_eV_at_400_C": {"r²SCAN+rVV10": 4.83, "rev-vdW-DF2": 4.28, "optB88-vdW": 4.39}, "log10_rate_constant_per_second": {"r²SCAN+rVV10": [-28.4, -18.0, -11.4], "rev-vdW-DF2": [-23.0, -13.8, -8.0], "optB88-vdW": [-24.1, -14.7, -8.7], "spread": [5.4, 4.2, 3.4]}}, "log10_share_of_sites_taken_if_it_did_not_react": {"r²SCAN+rVV10": [0.0, 0.0, 0.0], "rev-vdW-DF2": [0.0, 0.0, 0.0], "optB88-vdW": [0.0, 0.0, 0.0], "spread": [0.0, 0.0, 0.0]}}, "reactions": [{"equation": "MoO₂Br₂ → MoO₂Br* + Br*", "note": "By r²SCAN+rVV10 at 250 °C its product mostly falls back, so its rate rests on the assumed further step, and would be higher if that is quicker.", "vibrations": "from the clean face and estimated", "over_its_transition_state_from_the_bound_molecule": {"log10_prefactor_per_second_at_400_C": 13.2, "arrhenius_activation_energy_eV_at_400_C": {"r²SCAN+rVV10": 0.64, "rev-vdW-DF2": 0.72, "optB88-vdW": 0.73}, "log10_rate_constant_per_second": {"r²SCAN+rVV10": [7.0, 8.4, 9.3], "rev-vdW-DF2": [6.3, 7.9, 8.8], "optB88-vdW": [6.2, 7.7, 8.7], "spread": [0.8, 0.7, 0.6]}}, "log10_reverse_rate_constant_per_second": {"r²SCAN+rVV10": [5.8, 7.4, 8.5], "rev-vdW-DF2": [5.6, 7.3, 8.4], "optB88-vdW": [6.3, 7.8, 8.8], "spread": [0.7, 0.5, 0.4]}, "log10_rate_of_first_reaching_its_product_per_site_per_second": {"r²SCAN+rVV10": [4.1, 4.1, 4.0], "rev-vdW-DF2": [4.1, 4.1, 4.0], "optB88-vdW": [4.1, 4.1, 4.0], "spread": [0.0, 0.0, 0.0]}, "log10_rate_per_site_per_second": {"r²SCAN+rVV10": [1.2, 0.9, 0.8], "rev-vdW-DF2": [0.7, 0.5, 0.4], "optB88-vdW": [-0.2, -0.1, -0.1], "spread": [1.4, 1.0, 0.9]}}]}}, "on_the_layer_with_one_molecule_missing": {"the_layer_alone": {"room_above_the_roomiest_site_Å": 4.4, "work_function_eV": 3.23, "dipole_e_Å": 1.4}, "binding": {"value": {"quantity": "adsorption energy of the whole precursor, which is negative where it binds", "eV": {"r²SCAN+rVV10": -5.87, "optB88-vdW": -5.35, "rev-vdW-DF2": -5.32}, "agreement": "The slab's 3 methods with dispersion agree on the sign, and span 0.55 eV, or 9% of r²SCAN+rVV10's value."}, "held_by": "bonding of its Mo to the face's Mo, bonding of its O to the face's Mo and bonding of its Br to the face's Mo", "shortest_distances_Å": {"its O to the face's Mo": 2.04, "its Mo to the face's Mo": 2.3}, "height_of_its_Mo_above_the_undisturbed_layer's_highest_heavy_atom_Å": -2.9, "bader_charge_of_the_bound_molecule_e": -2.47}, "reactions": [{"sort": "scission of its Mo–Br bond", "equation": "MoO₂Br₂ → MoO₂Br* + Br*", "outcome": "No barrier to the change of bonds was calculated, since in the learned potential this path's top lay over 0.4 eV under the gas, and the precursor didn't stay whole at its start.", "doubts": ["Some of these results are doubtful; see the notes after them."], "values": [{"quantity": "reaction energy with all the products on the surface, from the layer and the gas apart", "eV": {"r²SCAN+rVV10": -5.96, "optB88-vdW": -5.39, "rev-vdW-DF2": -5.35}, "agreement": "The slab's 3 methods with dispersion agree on the sign, and span 0.61 eV, or 10% of r²SCAN+rVV10's value."}], "states": [{"state": "the products on the surface", "energy_eV": -5.96, "lengths_Å": {"Mo131–Br134": 3.49, "Mo131–Mo73": 2.83, "Br134–Mo74": 2.66}, "height_of_its_Mo_above_the_undisturbed_layer's_highest_heavy_atom_Å": -2.9, "bonded_neighbours_Å": {"Mo73": "11 Mo at 2.65 to 3.21, Br134 2.72", "Mo74": "10 Mo at 2.60 to 3.16, Br134 2.66", "Mo131": "O133 2.10, O132 2.16, Mo72 2.46, Mo69 2.57, Mo73 2.83, Mo68 2.97, Br135 2.48", "Br134": "Mo74 2.66, Mo73 2.72, Mo70 2.73"}, "bader_charges_e": {"Mo73": 0.24, "Mo74": 0.12, "Mo131": 0.89, "Br134": -0.58}, "work_function_eV": 3.48, "dipole_e_Å": 1.16}], "positions_Å": {"the products on the surface": "Mo68 4.30 11.45 12.73; Mo69 3.80 8.59 12.56; Mo70 3.45 5.97 12.65; Mo71 2.00 13.44 12.67; Mo72 1.48 10.74 12.59; Mo73 1.17 8.12 12.76; Mo74 0.70 5.38 12.57; Mo87 6.43 9.22 12.67; Mo131 2.64 9.77 14.52; O132 4.74 9.81 13.99; O133 2.66 11.81 14.00; Br134 1.79 6.40 14.77; Br135 1.17 9.62 16.51"}, "notes_on_the_results": {"doubts": ["Bonds that the equation doesn't show have changed in the products on the surface (Mo131–O132 parted), and its energy includes that."]}}, {"sort": "the reaction of a pose as DFT relaxed it", "equation": "MoO₂Br₂ → its products* (Mo–O parted)", "outcome": "A pose that the learned potential had reached from the gas, with springs keeping the precursor whole, reacted as DFT relaxed it. No barrier before that pose was searched for.", "values": [{"quantity": "reaction energy with all the products on the surface, from the layer and the gas apart", "eV": {"r²SCAN+rVV10": -5.55, "optB88-vdW": -5.1, "rev-vdW-DF2": -5.02}, "agreement": "The slab's 3 methods with dispersion agree on the sign, and span 0.53 eV, or 10% of r²SCAN+rVV10's value."}], "notes": ["In optB88-vdW the atoms' moments differ much from r²SCAN+rVV10's in the products on the surface.", "In rev-vdW-DF2 the atoms' moments differ much from r²SCAN+rVV10's in the products on the surface."], "states": [{"state": "the products on the surface", "energy_eV": -5.55, "height_of_its_Mo_above_the_undisturbed_layer's_highest_heavy_atom_Å": -2.8, "bonded_neighbours_Å": {"Mo131": "O132 1.96, O133 2.32, Mo69 2.40, Mo73 2.65, Mo70 3.03, Mo72 3.29, Br135 2.63, Br134 2.64"}, "bader_charges_e": {"Mo131": 1.02}, "moments_muB": {"cell": 0.65, "Mo131": 0.71}, "work_function_eV": 3.31, "dipole_e_Å": 1.31}]}], "not_searched": ["No further reaction was searched, since in the learned potential the precursor reacts freely with the face itself."], "note_on_the_rates": "The bound precursor hardly leaves at these temperatures, so its metal is taken up however slowly it then reacts.", "rates": {"celsius": [250, 400, 550], "gas_pressure_Pa": 10, "log10_collisions_with_a_site_per_second": [4.1, 4.1, 4.0], "the_whole_molecule": {"vibrations": "estimated", "entropy_of_adsorption_J_per_mol_K_at_400_C_and_1_bar": -198, "desorption": {"log10_prefactor_per_second_at_400_C": 18.2, "arrhenius_activation_energy_eV_at_400_C": {"r²SCAN+rVV10": 5.75, "rev-vdW-DF2": 5.2, "optB88-vdW": 5.23}, "log10_rate_constant_per_second": {"r²SCAN+rVV10": [-37.3, -24.9, -17.0], "rev-vdW-DF2": [-31.9, -20.7, -13.6], "optB88-vdW": [-32.3, -21.0, -13.9], "spread": [5.4, 4.2, 3.4]}}, "log10_share_of_sites_taken_if_it_did_not_react": {"r²SCAN+rVV10": [0.0, 0.0, 0.0], "rev-vdW-DF2": [0.0, 0.0, 0.0], "optB88-vdW": [0.0, 0.0, 0.0], "spread": [0.0, 0.0, 0.0]}}, "reactions": [{"equation": "MoO₂Br₂ → MoO₂Br* + Br*", "note": "No barrier was found on the path to its product, so its rate is an upper limit.", "vibrations": "from the clean face and estimated", "log10_chance_that_a_colliding_molecule_reacts_before_it_leaves": {"r²SCAN+rVV10": [0.0, 0.0, 0.0], "rev-vdW-DF2": [0.0, 0.0, 0.0], "optB88-vdW": [0.0, 0.0, 0.0], "spread": [0.0, 0.0, 0.0]}, "log10_rate_per_site_per_second_if_it_were_the_only_reaction": {"r²SCAN+rVV10": [4.1, 4.1, 4.0], "rev-vdW-DF2": [4.1, 4.1, 4.0], "optB88-vdW": [4.1, 4.1, 4.0], "spread": [0.0, 0.0, 0.0]}}, {"equation": "MoO₂Br₂ → its products* (Mo–O parted)", "note": "No barrier was found on the path to its product. By r²SCAN+rVV10 at 250 °C its product mostly falls back, so its rate rests on the assumed further step, and would be higher if that is quicker.", "vibrations": "estimated", "log10_rate_per_site_per_second_if_it_were_the_only_reaction": {"r²SCAN+rVV10": [-3.1, -2.4, -2.0], "rev-vdW-DF2": [-2.9, -2.2, -1.8], "optB88-vdW": [-2.4, -1.9, -1.5], "spread": [0.7, 0.5, 0.5]}}]}}, "run_times": ["annealing of the layer with the learned potential PET-MAD and D3(BJ), 2 runs (130 to 151 atoms): 316 to 1,218 s each on 16 vCPUs (AMD EPYC, Intel Xeon).", "search for the precursor's poses on the layer with the learned potential PET-MAD and D3(BJ), 2 runs (135 to 156 atoms): 537 to 622 s each on 16 vCPUs (Intel Xeon).", "search for the precursor's reaction in the layer with the learned potential PET-MAD and D3(BJ), 2 runs (135 to 156 atoms): 1,608 to 2,638 s each on 16 vCPUs (Intel Xeon).", "r²SCAN+rVV10 relaxation of a molecule in the DFT code, with the learned potential PET-MAD choosing the steps (5 atoms): 19 s on 8 vCPUs (AMD EPYC).", "r²SCAN+rVV10 single point of a molecule in the DFT code, with a search for lower electronic states (5 atoms): 58 s on 8 vCPUs (Intel Xeon).", "r²SCAN+rVV10 relaxation, with the learned potential PET-MAD choosing the steps, 10 runs (130 to 156 atoms): 107 to 3,482 s each on 16 vCPUs (AMD EPYC, Intel Xeon).", "anneals by molecular dynamics, and relaxations with a learned potential, and not DFT, 3 runs (135 to 156 atoms): 72 to 146 s each on one shared H100.", "r²SCAN+rVV10 single point, with a search for lower electronic states, 8 runs (130 to 156 atoms): 983 to 3,871 s each on 16 vCPUs (AMD EPYC, Intel Xeon).", "r²SCAN+rVV10 search for a saddle in the DFT code, with the learned potential PET-MAD choosing the steps, 2 runs (156 atoms): 1,248 to 1,906 s each on 16 vCPUs (AMD EPYC, Intel Xeon).", "r²SCAN+rVV10 search for a saddle in the DFT code, with the learned potential PET-MAD choosing the steps (156 atoms): 825 s on 32 vCPUs (AMD EPYC).", "r²SCAN+rVV10 single point, with a search for lower electronic states, 2 runs (135 to 156 atoms): 510 to 866 s each on 32 vCPUs (Intel Xeon).", "rev-vdW-DF2 single point, with a search for lower electronic states, 5 runs (130 to 156 atoms): 474 to 1,600 s each on 16 vCPUs (AMD EPYC, Intel Xeon).", "optB88-vdW single point, with a search for lower electronic states, 5 runs (130 to 156 atoms): 583 to 1,466 s each on 16 vCPUs (AMD EPYC, Intel Xeon).", "rev-vdW-DF2 single point of a molecule in the DFT code, with a search for lower electronic states (5 atoms): 26 s on 8 vCPUs (AMD EPYC).", "optB88-vdW single point of a molecule in the DFT code, with a search for lower electronic states (5 atoms): 45 s on 8 vCPUs (Intel Xeon).", "rev-vdW-DF2 single point, with a search for lower electronic states, 3 runs (135 to 156 atoms): 238 to 545 s each on 32 vCPUs (AMD EPYC, Intel Xeon).", "optB88-vdW single point, with a search for lower electronic states, 3 runs (135 to 156 atoms): 276 to 1,299 s each on 32 vCPUs (AMD EPYC, Intel Xeon).", "r²SCAN+rVV10 relaxation, with the learned potential PET-MAD choosing the steps (135 atoms): 789 s on 32 vCPUs (Intel Xeon)."]}